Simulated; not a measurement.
{"formula": "Zr3Pd3Zn2Al", "space_group": "Amm2", "property": "electric field gradients and quadrupole couplings", "method": {"name": "r²SCAN", "program": "our DFT code", "known_error": "In our tests on 74 crystals, 83 quadrupole couplings of various elements lay typically 10% from the measured ones, and within 25% four times in five, though small ones can be far off."}, "notes": ["The gradients are for atoms at rest. Vzz is the tensor's principal value of largest size. A coupling is the size of eQVzz/h, for the isotope's tabulated quadrupole moment Q (Stone, IAEA, INDC(NDS)-0833, 2021). A site's number counts its element's sites in the structure's order."], "caution": "Some of these results are doubtful; see the notes after them.", "structure": {"cell": {"a": 3.502, "b": 12.541, "c": 7.125}, "sites": [["Zr", "2a", 0, 0, 0], ["Zr", "4d", 0, 0.2035, 0.4067], ["Pd", "2a", 0, 0, 0.6033], ["Pd", "4e", 0.5, 0.1632, 0.109], ["Zn", "4e", 0.5, 0.1351, 0.7356], ["Al", "2b", 0.5, 0, 0.3496]], "relaxed_in": "r²SCAN", "starting_structure": "a calculated one from the Open Quantum Materials Database"}, "values": {"sites": {"Zr1": {"Vzz_1e21_V_per_m2": 2.81, "asymmetry": 0.63, "isotope": "91Zr", "quadrupole_coupling_size_MHz": 12.0, "highest_NQR_line_MHz": 3.37}, "Zr2": {"Vzz_1e21_V_per_m2": 2.49, "asymmetry": 0.08, "isotope": "91Zr", "quadrupole_coupling_size_MHz": 10.6, "highest_NQR_line_MHz": 3.18}, "Pd1": {"Vzz_1e21_V_per_m2": -4.22, "asymmetry": 0.82, "isotope": "105Pd", "quadrupole_coupling_size_MHz": 67.4, "highest_NQR_line_MHz": 18.4}, "Pd2": {"Vzz_1e21_V_per_m2": 14.6, "asymmetry": 0.09, "isotope": "105Pd", "quadrupole_coupling_size_MHz": 232, "highest_NQR_line_MHz": 69.6}, "Zn": {"Vzz_1e21_V_per_m2": -1.56, "asymmetry": 0.86, "isotope": "67Zn", "quadrupole_coupling_size_MHz": 4.61, "highest_NQR_line_MHz": 1.25}, "Al": {"Vzz_1e21_V_per_m2": -0.6, "asymmetry": 0.76, "Vzz_axis": "along b", "isotope": "27Al", "quadrupole_coupling_size_MHz": 2.11, "highest_NQR_line_MHz": 0.58}}}, "ground_state": {"method": "r²SCAN", "program": "our DFT code", "energy_above_hull_meV_per_atom": 0, "magnetic_order": "none"}, "notes_on_the_results": {"notes": ["By Löwdin's projections, Al's p orbital along the axis of Vzz holds 0.95 electrons, and the two across it 0.85 each on average. These counts move charge from anions to cations, so they compare only between sites with like neighbours, and to about 0.03 electron. In our tests an imbalance of under 0.2 electron followed the gradient poorly.", "The gradient at Pd1 and Pd2 is what is left of large parts that cancel. In our repeats of gradients over 0.3 × 10²¹ V/m² that passed our other checks, our DFT code's and VASP's sizes differed by over a quarter at 3 of 36 sites of Pd and 12 of 55 of Pt.", "At Zr1, Zr2, Pd1, Pd2 and Zn, a coarser mesh of k-points may change the gradient by up to a quarter, or by 0.04 × 10²¹ V/m² where it is small.", "Where the asymmetry is near 1, Vzz's sign and axis say little."]}, "run_times": {"this_property": ["Our DFT code, r²SCAN single point with electric field gradients, 2 runs (9 atoms): 21 s (1,248 k-points) and 37 s (2,496 k-points) on 16 vCPUs (AMD EPYC).", "Our DFT code, r²SCAN single point (9 atoms, 576 k-points): 48 s on 4 vCPUs (AMD EPYC).", "Together these used 19 vCPU-minutes."]}}